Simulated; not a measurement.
{"material": "BiTeBr on MoTe₂", "family": "stacked monolayers of unlike semiconductors", "design": {"first": "MoTe2", "second": "BiTeBr"}, "what": "The band offsets of one monolayer on another. The barrier for an electron is the second sheet's conduction edge less the first's, and for a hole the first's valence edge less the second's. Where a sheet's two faces are of different elements, the one named last faces the other sheet. A polar sheet's free structure may be given either way up. No sheet's stability was tested. Structures are Cartesian, in Å.", "method": "The programs are VASP 6.6.1 (our patched build r9) and our DFT code, both without spin polarisation. Each free sheet is relaxed in r²SCAN+rVV10 in VASP, within its structure type, after a rough relaxation in PBEsol. Its band edges against the vacuum are from HSE06 in VASP, plus a shift by spin–orbit coupling. Its r²SCAN edges, which are given for comparison, are also VASP's, without the coupling. For MoTe₂, the spin–orbit shift is from r²SCAN in VASP. For BiTeBr, the spin–orbit shift is the difference between HSE06's bands with and without the coupling, in our DFT code. That sheet's bands are then interpolated onto a finer k-mesh, with the help of r²SCAN's bands with the coupling, also from our DFT code. The rise in the vacuum level across BiTeBr is from HSE06 in VASP, plus what the coupling adds to it in our DFT code's HSE06. A slightly strained common cell gives the spacing, the binding and the dipole that joining makes, which is added to the offsets. The stack is relaxed in r²SCAN+rVV10 in VASP, with no dipole correction, and then in our DFT code, with a dipole correction, to forces of 0.03 eV/Å. Its binding and dipole are from single points in r²SCAN+rVV10 in our DFT code, with a dipole correction and without spin–orbit coupling. The common cell stands for a twisted or incommensurate stack, on which the spacing and binding depend. The sheets' mixing of states and screening of each other are left out, as are excitons, and an alloy is one ordered cell. The check against measurements used only VASP, with spin–orbit shifts from r²SCAN, so the steps in our DFT code are untested against measurement.", "check_against_measurements": {"summary": "No barrier for electrons was scored against a measurement in this family. Five between dichalcogenides of Mo, W or Pt were missed by 0.07 eV on average (Baranowski 2017, Li 2021, Catanzaro 2023, Zhao 2024, Zhang 2025). The one that was found for another sheet, from MoS₂ into BN, is converted from two measurements for holes that disagree (Xing 2020, Huberich 2026), and the calculation is 1.3 eV under their mean. The barrier for holes failed its check, mostly through doubtful measurements that it missed by up to 2.8 eV, as from WSe₂ into SnS₂ (Zribi 2019). It was 0.4 to 0.5 eV too small into BN from three dichalcogenides (Ulstrup 2019, Sushko 2020, Magorrian 2022), and 0.4 too large from MoSe₂ into PbI₂ (Xiao 2020). From WS₂ into GaS it is 0.97 eV, against 0.58 for stoichiometric GaS and 0.92 for a sulphur-poor film (Lu 2021). The least change below is a guess from those misses. No binding energy was checked.", "properties": {"barrier for electrons": {"bar": "unchecked", "least_change_taken_as_resolved": "0.6 eV"}}, "failed": {"barrier for holes": "an error in a change of 1.12 eV, against a bar of 0.35 and 1.07 for predicting no change, mostly through three doubtful measurements among nine"}}, "caution": "Some of these results are doubtful; see the notes after them.", "first": {"name": "MoTe2", "formula": "MoTe2", "structure_type": "trigonal prisms, like MoS₂", "edges_against_the_facing_vacuum_eV": {"r2SCAN": {"valence": -5.036, "conduction": -3.867}, "HSE06": {"valence": -5.216, "conduction": -3.713}, "HSE06_with_spin_orbit_shift": {"valence": -5.084, "conduction": -3.716}}, "edges_in_this_cell's_zone": ["K", "K"], "gap_eV": 1.367, "least_direct_gap_eV": 1.367, "vacuum_rise_from_far_to_facing_side_eV": 0.0, "before_relaxing": {"symbols": ["Te", "Mo", "Te"], "cell": [[3.5894, 0.0, 0.0], [-1.7947, 3.108512, 0.0], [0.0, 0.0, 17.58497]], "positions": [[0.0, 2.072341, 7.0], [0.0, 0.0, 8.792485], [0.0, 2.072341, 10.58497]]}, "relaxed": {"symbols": ["Te", "Mo", "Te"], "cell": [[3.542262, 0.0, 0.0], [-1.771131, 3.067689, 0.0], [0.0, 0.0, 17.591053]], "positions": [[-0.0, 2.045126, 7.0], [-0.0, 0.0, 8.795526], [-0.0, 2.045126, 10.591053]]}}, "second": {"name": "BiTeBr", "formula": "BiTeBr", "structure_type": "octahedra, like CdI₂", "edges_against_the_facing_vacuum_eV": {"r2SCAN": {"valence": -6.791, "conduction": -4.794}, "HSE06": {"valence": -7.059, "conduction": -4.787}, "HSE06_with_spin_orbit_shift": {"valence": -6.918, "conduction": -5.692}}, "edges_in_this_cell's_zone": ["0.24 Å⁻¹ from Γ", "Γ"], "gap_eV": 1.226, "least_direct_gap_eV": 1.325, "vacuum_rise_from_far_to_facing_side_eV": 1.069, "before_relaxing": {"symbols": ["Br", "Bi", "Te"], "cell": [[4.0326, 0.0, 0.0], [-2.0163, 3.492334, 0.0], [0.0, 0.0, 17.483081]], "positions": [[0.0, 2.328223, 7.0], [0.0, 0.0, 8.591157], [2.0163, 1.164111, 10.483081]]}, "relaxed": {"symbols": ["Br", "Bi", "Te"], "cell": [[4.280194, 0.0, 0.0], [-2.140097, 3.706757, 0.0], [0.0, 0.0, 17.579722]], "positions": [[-0.0, 2.471171, 7.0], [-0.0, 0.0, 8.828595], [2.140097, 1.235586, 10.579722]]}}, "alignment": "type III, with the conduction edge of BiTeBr 0.52 eV below the valence edge of MoTe₂", "barriers_from_first_into_second_eV": {"electron": -1.887, "hole": 1.745}, "stack": {"principal_strains": [[0.0027, 0.0027], [-0.0027, -0.0027]], "spacing_A": 3.583, "rigid_binding_meV_per_A2": 12.7, "rise_of_second_sheet_by_the_dipole_eV": 0.089, "before_relaxing": {"symbols": ["Te", "Mo", "Te", "Te", "Mo", "Te", "Te", "Mo", "Te", "Te", "Mo", "Te", "Te", "Mo", "Te", "Te", "Mo", "Te", "Te", "Mo", "Te", "Te", "Mo", "Te", "Te", "Mo", "Te", "Te", "Mo", "Te", "Te", "Mo", "Te", "Te", "Mo", "Te", "Te", "Mo", "Te", "Br", "Bi", "Te", "Br", "Bi", "Te", "Br", "Bi", "Te", "Br", "Bi", "Te", "Br", "Bi", "Te", "Br", "Bi", "Te", "Br", "Bi", "Te", "Br", "Bi", "Te", "Br", "Bi", "Te"], "cell": [[12.806241, 0.0, 0.0], [-6.403121, 11.09053, 0.0], [0.0, 0.0, 24.635775]], "positions": [[-1.477644, 8.81555, 7.0], [-2.955287, 10.237412, 8.795526], [-1.477644, 8.81555, 10.591053], [1.970191, 7.962432, 7.0], [0.492547, 9.384295, 8.795526], [1.970191, 7.962432, 10.591053], [5.418025, 7.109314, 7.0], [3.940382, 8.531177, 8.795526], [5.418025, 7.109314, 10.591053], [8.865859, 6.256196, 7.0], [7.388216, 7.678059, 8.795526], [8.865859, 6.256196, 10.591053], [-0.492548, 5.403079, 7.0], [-1.970191, 6.824942, 8.795526], [-0.492548, 5.403079, 10.591053], [2.955286, 4.549961, 7.0], [1.477643, 5.971824, 8.795526], [2.955286, 4.549961, 10.591053], [6.40312, 3.696843, 7.0], [4.925477, 5.118706, 8.795526], [6.40312, 3.696843, 10.591053], [9.850955, 2.843726, 7.0], [8.373311, 4.265588, 8.795526], [9.850955, 2.843726, 10.591053], [0.492548, 1.990608, 7.0], [-0.985096, 3.412471, 8.795526], [0.492548, 1.990608, 10.591053], [3.940382, 1.13749, 7.0], [2.462739, 2.559353, 8.795526], [3.940382, 1.13749, 10.591053], [7.388216, 0.284373, 7.0], [5.910573, 1.706235, 8.795526], [7.388216, 0.284373, 10.591053], [4.432929, 10.521785, 7.0], [9.358407, 0.853118, 8.795526], [4.432929, 10.521785, 10.591053], [-4.925478, 9.668667, 7.0], [0.0, 0.0, 8.795526], [-4.925478, 9.668667, 10.591053], [-1.824374, 6.331406, 14.056053], [-3.958747, 7.563687, 15.884648], [8.847494, 5.099124, 17.635775], [2.444373, 6.331406, 14.056053], [0.31, 7.563687, 15.884648], [0.31, 5.099124, 17.635775], [6.71312, 6.331406, 14.056053], [4.578747, 7.563687, 15.884648], [4.578747, 5.099124, 17.635775], [0.31, 2.634562, 14.056053], [-1.824374, 3.866843, 15.884648], [10.981868, 1.402281, 17.635775], [4.578747, 2.634562, 14.056053], [2.444373, 3.866843, 15.884648], [2.444374, 1.402281, 17.635775], [8.847494, 2.634562, 14.056053], [6.71312, 3.866843, 15.884648], [6.713121, 1.402281, 17.635775], [-3.958748, 10.028249, 14.056053], [0.31, 0.17, 15.884648], [6.71312, 8.795968, 17.635775], [0.309999, 10.028249, 14.056053], [4.578747, 0.17, 15.884648], [-1.824374, 8.795968, 17.635775], [4.578746, 10.028249, 14.056053], [8.847494, 0.17, 15.884648], [2.444373, 8.795968, 17.635775]]}, "relaxed": {"symbols": ["Te", "Mo", "Te", "Te", "Mo", "Te", "Te", "Mo", "Te", "Te", "Mo", "Te", "Te", "Mo", "Te", "Te", "Mo", "Te", "Te", "Mo", "Te", "Te", "Mo", "Te", "Te", "Mo", "Te", "Te", "Mo", "Te", "Te", "Mo", "Te", "Te", "Mo", "Te", "Te", "Mo", "Te", "Br", "Bi", "Te", "Br", "Bi", "Te", "Br", "Bi", "Te", "Br", "Bi", "Te", "Br", "Bi", "Te", "Br", "Bi", "Te", "Br", "Bi", "Te", "Br", "Bi", "Te", "Br", "Bi", "Te"], "cell": [[12.806241, 0.0, 0.0], [-6.403121, 11.09053, 0.0], [0.0, 0.0, 24.82203]], "positions": [[-1.477626, 8.811651, 7.043944], [-2.95939, 10.231783, 8.826413], [-1.482759, 8.817224, 10.630934], [1.959209, 7.965635, 7.037647], [0.488208, 9.390379, 8.834215], [1.971706, 7.974093, 10.621484], [5.413801, 7.10361, 7.034693], [3.933807, 8.53583, 8.813924], [5.405743, 7.121095, 10.614945], [8.871281, 6.25569, 7.040633], [7.383419, 7.67312, 8.822783], [8.862391, 6.257378, 10.625398], [-0.486432, 5.415433, 7.036685], [-1.967808, 6.823888, 8.837777], [-0.484132, 5.392135, 10.61978], [2.958656, 4.555408, 7.04024], [1.481284, 5.975351, 8.833391], [2.953931, 4.540359, 10.622808], [6.401229, 3.699461, 7.044587], [4.924313, 5.119869, 8.835213], [6.407856, 3.70003, 10.627547], [9.849997, 2.856145, 7.022172], [8.376029, 4.268269, 8.828622], [9.868506, 2.844152, 10.597709], [0.501395, 1.995581, 7.013328], [-0.976803, 3.414646, 8.807596], [0.492504, 1.975028, 10.584189], [3.944472, 1.132245, 7.036279], [2.466605, 2.556144, 8.817893], [3.933667, 1.129571, 10.618513], [7.375217, 0.286649, 7.033691], [5.907928, 1.708872, 8.832792], [7.399036, 0.298086, 10.614861], [4.423048, 10.520811, 7.010296], [9.356197, 0.861906, 8.803578], [4.432399, 10.53615, 10.579717], [-4.919547, 9.655734, 7.022179], [-0.002118, -0.002876, 8.790786], [-4.946003, 9.668779, 10.597766], [-1.839516, 6.344452, 14.177626], [-3.954278, 7.562226, 16.021077], [8.847963, 5.11528, 17.791544], [2.451342, 6.314269, 14.185704], [0.308622, 7.559742, 16.016156], [0.299251, 5.097182, 17.77979], [6.724083, 6.29787, 14.191696], [4.582889, 7.547931, 16.037834], [4.572515, 5.093803, 17.811286], [0.307928, 2.682804, 14.213022], [-1.833429, 3.873094, 16.02856], [10.981708, 1.401486, 17.770297], [4.592152, 2.667181, 14.190198], [2.448752, 3.873937, 16.039761], [2.451953, 1.394976, 17.777245], [8.794875, 2.639314, 14.205167], [6.709279, 3.865616, 16.053166], [6.725305, 1.391758, 17.791305], [-3.913895, 10.040601, 14.194923], [0.31523, 0.171565, 16.026186], [6.714678, 8.801086, 17.774747], [0.305966, 10.002312, 14.17981], [4.586389, 0.172176, 16.021782], [-1.819053, 8.798091, 17.772918], [4.58468, 9.979306, 14.216382], [8.842317, 0.161408, 16.026274], [2.440923, 8.784804, 17.775843]]}}, "notes_on_the_results": {"warnings": ["Whatever its alignment is said to be, the junction has next to no gap, by HSE06's or r²SCAN's edges or at the k-points of the strained stack. Electrons can then cross between the sheets, which the stack's coarse k-mesh counts badly, so the dipole, the barriers and the type of alignment are unreliable."]}, "run_times": ["HSE06 bands of a free sheet in our DFT code, on 12×12 k-points (3 atoms): 24 s on 16 vCPUs (Intel Xeon).", "HSE06 bands of a free sheet with spin–orbit coupling in our DFT code, on 12×12 k-points (3 atoms): 322 s on 16 vCPUs (AMD EPYC).", "r²SCAN bands of a free sheet with spin–orbit coupling in our DFT code, on 24×24 k-points (3 atoms): 55 s on 16 vCPUs (Intel Xeon).", "relaxation in r²SCAN+rVV10, in our DFT code (66 atoms): 43 s on 16 vCPUs (AMD EPYC).", "single point in r²SCAN+rVV10, in our DFT code (66 atoms): 31 s on 16 vCPUs (AMD EPYC).", "single point in r²SCAN+rVV10, in our DFT code, 2 runs (27 to 39 atoms): 22 to 29 s each on 8 vCPUs (AMD EPYC, Intel Xeon)."]}